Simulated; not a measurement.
{"formula": "Be3N2", "space_group": "Ia-3", "property": "Seebeck coefficient against doping and temperature", "of": {"carriers": "holes"}, "method": {"name": "Boltzmann equation at a constant relaxation time, on r²SCAN's bands with spin–orbit coupling", "program": "The DFT code and BoltzTraP2 26.3.1", "known_error": "In our only tests with gaps over 1 eV in r²SCAN, on three oxides and TiCoSb, whose gaps reach 2.2 eV, it fell short of all 14 measured coefficients, typically by a third."}, "notes": ["BoltzTraP2 interpolated the bands from 134 k-points that symmetry leaves distinct, and misses further points near the edges by about 1 meV.", "Each mass is that of one parabolic band with as many holes and the same conductivity or Seebeck coefficient.", "While one sign of carrier conducts, the coefficient depends on how the relaxation time changes with energy, and not on its length. The second set of values has scattering in proportion to the density of states, which in doped crystals missed measurements by more, nearly always falling short, and sometimes had the wrong sign.", "Doping only moves the Fermi level in the static crystal's bands, which is crude at 10²¹ per cm³. Phonon drag and polarons are left out, and whether the crystal can be so doped or so heated isn't calculated.", "The remaining notes are on the crystal's structure and ground state.", "The gap in r²SCAN is typically 20 to 30% too narrow, by our tests."], "caution": "Some of these results are doubtful; see the notes after them.", "structure": {"cell": {"a": 8.114}, "sites": [["Be", "48e", 0.1043, 0.1361, 0.6302], ["N", "8a", 0, 0, 0], ["N", "24d", 0.271, 0, 0.25]], "relaxed_in": "r²SCAN", "starting_structure": "a measured one from the Crystallography Open Database"}, "values": {"net_doping_per_cm3": [1e+18, 1e+19, 1e+20, 1e+21], "seebeck_coefficient_microvolt_per_K": {"300 K": [651, 453, 258, 91], "600 K": [735, 537, 340, 154], "900 K": [781, 583, 385, 192]}, "seebeck_coefficient_with_scattering_by_density_of_states_microvolt_per_K": {"300 K": [595, 398, 212, 66], "600 K": [691, 492, 297, 120], "900 K": [739, 541, 344, 156]}, "conductivity_over_relaxation_time_1e18_per_ohm_m_s": {"300 K": [0.025, 0.25, 2.5, 25], "600 K": [0.025, 0.25, 2.5, 25], "900 K": [0.024, 0.24, 2.4, 24]}, "fermi_level_below_the_valence_band_top_eV": {"300 K": [-0.13, -0.07, 0.0, 0.11], "600 K": [-0.31, -0.19, -0.07, 0.09], "900 K": [-0.51, -0.33, -0.15, 0.06]}, "conductivity_mass_in_electron_masses": {"300 K": [1.1, 1.1, 1.1, 1.1], "600 K": [1.1, 1.1, 1.1, 1.1], "900 K": [1.2, 1.2, 1.2, 1.2]}, "seebeck_mass_in_electron_masses": {"300 K": [3.4, 3.4, 3.4, 3.2], "600 K": [3.3, 3.3, 3.2, 3.2], "900 K": [3.1, 3.1, 3.1, 3.0]}, "highest_power_factor_over_relaxation_time_1e10_W_per_m_K2_s": {"300 K": 23, "600 K": 59, "900 K": 89}, "doping_at_that_power_factor_per_cm3": {"300 K": 5e+20, "600 K": 1e+21, "900 K": 1e+21}, "seebeck_coefficient_at_that_power_factor_microvolt_per_K": {"300 K": 137, "600 K": 154, "900 K": 192}, "gap_of_these_bands_eV": 3.98}, "ground_state": {"method": "r²SCAN", "program": "dft", "energy_above_hull_meV_per_atom": 0, "magnetic_order": "none"}, "notes_on_the_results": {"notes": ["The bands have a gap of 3.98 eV, against a gap of 3.99 eV without spin–orbit coupling.", "Within 0.3 eV of their top, the valence bands have maxima at Γ (one valley, shared by 2 bands) and at Γ (one valley, 0.02 eV lower).", "The highest power factor is sought among the dopings of 10¹⁷ to 10²¹ per cm³ that give the coefficient the carriers' own sign, and leave the Fermi level within 0.5 eV of the gap. At 600 and 900 K it is still rising at one of those limits."]}, "run_times": {"this_property": ["r²SCAN+SOC single point with band energies, 3 runs (40 atoms, 32 k-points): from 14 s (bands at 18 k-points) to 25 s (bands at 63 k-points) on 16 vCPUs (AMD EPYC), summing to 60 s.", "BoltzTraP2, band interpolation and Boltzmann transport (40 atoms, 11 bands, 134 irreducible k-points): 4 s on 4 vCPUs (AMD EPYC).", "BoltzTraP2, band interpolation and search for valleys (40 atoms, 11 bands, 134 irreducible k-points): 2 s on 4 vCPUs (AMD EPYC).", "Together these used 16 vCPU-minutes."]}}